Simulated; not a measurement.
{"formula": "Y5Rh15B4", "space_group": "P4/mmm", "property": "orbital make-up of the electronic states", "method": {"name": "r²SCAN, with Löwdin's projections of the states", "program": "our DFT code", "known_error": "In our tests on 61 crystals, our DFT code and VASP agreed within 0.05 eV on a centre and 1 point on a share nine times in ten, but another choice of orbitals often changes a share by 10 to 60% of itself, and typically moves a centre by 0.1 eV, or by 0.3 for an early metal's d and 0.7 for a metal's p."}, "notes": ["Our DFT code projects the states on free atoms' orbitals, made orthogonal by Löwdin's method, and our own script averages over energy, so counts and shares are approximate.", "A shell's centre is the mean energy of the middle 80% of its filled states, over all its element's atoms, and its marks are the means around their 10% and 90% points. Its count includes its share of the bonds, so a formally empty shell has one too.", "Energies are from the Fermi level, and states are counted down to −12 eV, or −17 for Y 4d and B 2p. A shell may have gaps between its marks, so its centre is a mean and needn't be a level. Weight in a distant band can pull a mark far out, and the centre too.", "Densities of states are of both spins, and are converged to about 5%, except beside narrow peaks and in dips. Those at the Fermi level are averaged over about 0.1 eV, so beside a steep edge they take in its tail.", "The rest of the states lies in shells that aren't named, such as most elements' outer s, or in no orbital, as between the atoms. Most metals' empty p shells aren't projected on, so their neighbours' counts and shares take in part of that weight.", "The d shell of Y is wide enough to take in part of the neighbours' states, so its weight in the filled states and at the Fermi level can be too high."], "caution": "The crystal's structure or ground state is in some doubt; see the notes after the results.", "values": {"filled_shells": {"Y 4d": {"electrons_per_atom": 2.0, "centre_eV": -2.63, "lower_mark_eV": -4.7, "upper_mark_eV": -0.7}, "Rh 4d": {"electrons_per_atom": 8.3, "centre_eV": -2.51, "lower_mark_eV": -4.7, "upper_mark_eV": -0.8}, "B 2p": {"electrons_per_atom": 2.4, "centre_eV": -4.37, "lower_mark_eV": -6.0, "upper_mark_eV": -1.3}}, "states_at_the_fermi_level_per_eV_per_atom": 0.72, "mean_states_per_eV_per_atom_in_ranges_from_the_fermi_level": {"−1.5 to 0 eV": 1.08, "−0.3 to 0 eV": 0.69, "0 to 0.3 eV": 0.72, "0 to 1.5 eV": 0.24}, "shares_at_the_fermi_level_percent": {"Rh 4d": 84, "Y 4d": 6, "B 2p": 2, "the rest": 7}, "states_at_the_fermi_level_per_eV_per_atom_of_its_element": {"Y 4d": 0.21, "Rh 4d": 0.97, "B 2p": 0.098}}, "structure": {"cell": {"a": 4.172, "c": 20.426}, "sites": [["Y", "1a", 0, 0, 0], ["Y", "2g", 0, 0, 0.2021], ["Y", "2g", 0, 0, 0.4033], ["Rh", "1c", 0.5, 0.5, 0], ["Rh", "2e", 0, 0.5, 0.5], ["Rh", "2h", 0.5, 0.5, 0.2051], ["Rh", "2h", 0.5, 0.5, 0.4113], ["Rh", "4i", 0, 0.5, 0.1013], ["Rh", "4i", 0, 0.5, 0.3027], ["B", "2h", 0.5, 0.5, 0.1033], ["B", "2h", 0.5, 0.5, 0.3128]], "relaxed_in": "r²SCAN", "starting_structure": "a calculated one from the Materials Project"}, "ground_state": {"method": "r²SCAN", "program": "our DFT code", "energy_above_hull_meV_per_atom": 23, "magnetic_order": "ferromagnetic", "kind_of_order_is_decided_in_this_method": false}, "notes_on_the_results": {"notes": ["Within 1.5 eV of the Fermi level the density of states, per eV and atom and averaged over about 0.1 eV, is highest (1.91) at −1.35 eV. Within 1.5 eV of the Fermi level it is lowest (0.028) at +1.00 eV.", "The remaining notes are on the crystal's structure and ground state.", "The magnetic order is undecided, since the lowest states are too close to rank with confidence. DFT often gives a metal weak moments that the real one lacks, so this one's may not be real."]}, "run_times": {"this_property": ["Our DFT code, r²SCAN single point with density of states (24 atoms, 243 k-points, 1,024-point k-mesh for the density of states, spin-polarised): 5.0 min on 16 vCPUs (Intel Xeon)."]}}